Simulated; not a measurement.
{"about": "The threshold displacement energy is the least kinetic energy that one atom of a crystal has to be given for a defect to be left behind. It decides which ions and electrons damage the crystal in plasma etching, ion implantation and electron microscopy, and it depends strongly on the direction of the kick.", "case": "Al, bonded to 4 As, in AlAs (zinc blende structure), kicked in one direction (random direction 1, along [−1 1 0.2], 43° from pointing at a bonded neighbour)", "series": ["Displacing Al, bonded to 4 As, in AlAs (zinc blende structure), as the kick's direction (indexed in cubic axes) changes", "Displacing an atom A, bonded to 4 X, in crystals AX of the zinc blende structure, with the kick's direction fixed (random direction 1, along [−1 1 0.2], 43° from pointing at a bonded neighbour), as the crystal changes"], "method": "Born–Oppenheimer molecular dynamics in r²SCAN, in VASP (plane waves to 300 eV, the PAW files Al, As, one mean-value k-point, no spin, and Gaussian smearing of 0.1 eV), in a cell of 144 atoms at the lattice constants of r²SCAN. One atom of the relaxed crystal is given the kick, and our own velocity Verlet integrator moves the atoms on VASP's forces. Friction on the half of the atoms that lie farthest from the kick stands in for the rest of the crystal. A trajectory ends once every atom is back on a site of its own element, though not necessarily its first one, or once the damage has stopped changing. What is left is then relaxed, and counts as damage if an atom is still out of place and the cell lies over 0.5 eV above the perfect one. The kick is raised in strides of 20%, or more while no atom gets far, and the first stride that leaves damage is halved. Where an atom first went over 1.8 bonds and came back, at under two thirds of the threshold, the kicks 9.5% on either side are tried too.", "limits": "The nuclei are classical and start at rest, with no thermal or zero-point motion, which would blur the threshold. The electrons stay in their lowest state without spin, so excited states and doping play no part. The cell as a whole is neutral, though a vacancy and an interstitial in it can take opposite charges. Damage counts as lasting if it's still there at the end, however small the barrier to its healing, so much of it may not survive at room temperature. A stronger kick doesn't always leave more damage, and a narrow window of damage can be missed between the kicks that were tried, or below them.", "tests_of_the_method": "The cell's size, the friction and the rules for ending a trajectory were tested without DFT, on 180 thresholds in eight classical models of Si, diamond, SiC, GaN, CdTe, quartz and MgO, against longer runs in cells of about 4,000 atoms with no friction, and with the damage relaxed in both. Of the thresholds for any damage, 60% were the same and 86% within 20%, but 8% differed by over a factor of 1.5, and those for a vacancy and an interstitial did about as well. In the same models a search in steps of 9.5% found a lower window of damage in a tenth of the cases, a median 30% lower. The PAW files' errors at short range are from two free atoms' energy in r²SCAN, in VASP at 400 eV, less that with all electrons, in PySCF. Of 24 relaxed vacancy–interstitial pairs that were drawn at random (in Al2O3, AlN, GaAs, Ge, MgO, Si3N4, SiC, SiGe, SiO2), and run for 0.5 ps at about 250 K, 24 lasted. ", "lab_check": "In tetrahedral semiconductors this method passed its check against measurements. It sets r²SCAN's least threshold for a vacancy and an interstitial, over 10 to 16 directions, against one study's least threshold for each atom, as measured by irradiation with electrons: Si in Si, 10.4 against 12.9 eV (−19%, Loferski and Rappaport, Phys. Rev. 111, 432 (1958)); Ge in Ge, 9.52 against 14.5 eV (−34%, Loferski and Rappaport, Phys. Rev. 111, 432 (1958)); C in diamond, 31.1 against 35 eV (−11%, Phys. Rev. B 14, 3690 (1976)); C in SiC (3C), 18 against 21 eV (−14%, Limoge, C. R. Physique 9, 370 (2008)); As in GaAs, 10.4 against 10 eV (+4%, Barry et al., IEEE Trans. Nucl. Sci. 37, 1726 (1990)); P in InP, 10.4 against 8 eV (+30%, Massarani and Bourgoin, Phys. Rev. B 34, 2470 (1986)); Ga in GaN, 23.7 against 19 eV (+25%, IEEE Trans. Nucl. Sci. (2002)). The median error is 19%, against a pass mark of 25%. Of the 13 pairs whose measured values differ by a factor of 1.5 or more, 11 are in the right order, against a mark of 80%, and the error in their log ratios is 32% of those ratios' size, against a mark of 50%. Our rule for an empty site was changed after InP's first results had been seen. That is 7 of the 14 atoms that were planned, and the rest were left out for their cost and their little use in chips. Indium in InP wasn't among them, as its two measurements disagree (3 to 4 eV, and 6.7), but our 10.4 eV is at least 55% over both, and with 6.7 the pairs' order would just miss its mark. Our damage may be among any element and has to last only a picosecond or less, whereas a measurement is put down to one element, and sees only defects that last far longer.", "crystal_in_r²SCAN": {"name": "AlAs (zinc blende structure)", "axes_in_which_directions_are_indexed_Å": {"a": [5.676, 0.0, 0.0], "b": [0.0, 5.676, 0.0], "c": [0.0, 0.0, 5.676]}, "volume_per_atom_Å³": 22.86, "masses_Da": {"Al": 26.98, "As": 74.92}, "shortest_distance_between_the_supercell's_images_Å": 16.5, "the_struck_atom's_bonds_Å": {"As": [2.46, 2.46, 2.46, 2.46]}, "the_struck_atom's_Bader_charge": 1.98, "mean_Bader_charges": {"Al": 1.98, "As": -1.98}}, "direction": {"name": "random direction 1, along [−1 1 0.2], 43° from pointing at a bonded neighbour", "unit_vector": [-0.699, 0.702, 0.137], "atoms_near_its_line": [{"element": "As", "ahead_Å": 0.19, "aside_Å": 2.45}, {"element": "As", "ahead_Å": 0.2, "aside_Å": 2.45}, {"element": "As", "ahead_Å": 1.79, "aside_Å": 1.68}, {"element": "Al", "ahead_Å": 3.98, "aside_Å": 0.55}, {"element": "As", "ahead_Å": 4.17, "aside_Å": 2.17}, {"element": "As", "ahead_Å": 4.17, "aside_Å": 2.19}]}, "threshold_displacement_energy_in_r²SCAN": {"for_any_lasting_damage": {"eV": 10.4, "between_eV": [9.95, 10.9]}, "for_a_vacancy_and_an_interstitial": {"eV": 10.4, "between_eV": [9.95, 10.9]}, "about": "Each is the middle of the two kicks that it lies between. The second needs an empty site: one that is left over when as many sites as possible are each given an atom of their own, within 0.8 of their shortest bond, or 0.65 for an atom of another element that has a nearer site. The second is usually sought up to three times the first, or 153 eV. The first also counts switched bonds and swapped atoms, if they cost over 0.5 eV. Either counts damage among any of the crystal's elements, and not only the struck one."}, "kicks_tried_in_r²SCAN": [{"kick_eV": 6.91, "outcome": "no damage: the crystal healed", "farthest_move_of_the_struck_atom_Å": 2.65, "most_kinetic_energy_of_another_atom_eV": 1.3, "fs": 223, "steps": 66, "drift_in_energy_as_percent_of_the_kick": 0.3}, {"kick_eV": 8.29, "outcome": "no damage: the crystal healed", "farthest_move_of_the_struck_atom_Å": 3.01, "most_kinetic_energy_of_another_atom_eV": 1.2, "fs": 239, "steps": 73, "drift_in_energy_as_percent_of_the_kick": 0.4}, {"kick_eV": 9.95, "outcome": "no damage: the crystal healed", "farthest_move_of_the_struck_atom_Å": 3.65, "most_kinetic_energy_of_another_atom_eV": 2.3, "fs": 482, "steps": 139, "drift_in_energy_as_percent_of_the_kick": 1.0}, {"kick_eV": 10.9, "outcome": "damage (empty sites: 1 Al; atoms between sites or sharing one: 1 Al)", "farthest_move_of_the_struck_atom_Å": 5.12, "most_kinetic_energy_of_another_atom_eV": 1.1, "stored_energy_eV": 5.43, "fs": 583, "steps": 140, "drift_in_energy_as_percent_of_the_kick": -0.2}, {"kick_eV": 11.9, "outcome": "damage (empty sites: 1 Al; atoms between sites or sharing one: 1 Al)", "farthest_move_of_the_struck_atom_Å": 5.27, "most_kinetic_energy_of_another_atom_eV": 1.1, "stored_energy_eV": 5.43, "fs": 588, "steps": 146, "drift_in_energy_as_percent_of_the_kick": -0.3}], "course_of_the_weakest_damaging_kick_in_r²SCAN": {"kick_eV": 10.9, "columns": ["fs", "the struck atom's distance from its site, Å", "its kinetic energy, eV", "the cell's potential energy, eV"], "rows": [[3.84, 0.34, 10.38, 0.52], [5.15, 0.45, 9.99, 0.91], [7.84, 0.67, 8.94, 1.94], [10.71, 0.89, 7.73, 3.06], [17.05, 1.32, 6.43, 3.78], [23.72, 1.73, 6.15, 3.58], [36.42, 2.43, 4.27, 5.25], [55.71, 3.23, 1.68, 7.38], [81.09, 3.82, 0.76, 8.0], [120.01, 4.51, 0.78, 8.62], [183.22, 4.89, 0.36, 7.96], [270.87, 5.08, 0.07, 7.28], [407.23, 4.64, 0.24, 7.51]], "highest_potential_energy": {"eV": 9.58, "as_percent_of_the_kick": 88, "fs": 139.4, "the_struck_atom's_distance_from_its_site_Å": 4.87}, "most_kinetic_energy_of_another_atom": {"element": "As", "eV": 1.15, "fs": 270.9}, "closest_approaches_Å": {"Al–Al": 2.46, "Al–As": 1.93, "As–As": 3.08}, "error_of_the_PAW_files_for_two_free_atoms_that_close_as_percent_of_the_kick": {"Al–As": 0.0}}, "what_it_leaves_in_r²SCAN": {"kick_eV": 10.9, "the_struck_atom_ends": "between sites, 4.8 Å from its start", "empty_sites": [{"element": "Al", "from_the_struck_atom's_site_Å": 0.0}], "atoms_out_of_place": 1, "those_atoms": [{"atom": "the struck Al (number 0)", "moved_Å": 4.82, "nearest_site": "As", "from_that_site_Å": 2.42, "from_the_nearest_empty_site_or_its_periodic_image_Å": 4.82, "neighbours_Å": [["As", 2.43], ["As", 2.44], ["As", 2.44], ["As", 2.5], ["Al", 3.01], ["Al", 3.01], ["Al", 3.01]]}], "atoms_that_took_a_like_atom's_site": 0, "stored_energy_eV": 5.43, "stored_as_percent_of_the_kick": 50}, "energies_by_method": {"about": "Single points in VASP, without spin, on the r²SCAN structures from the kick of 10.9 eV, each less the perfect cell's energy in the same method. They show how far the methods agree on the energies behind the threshold, and aren't thresholds themselves.", "potential_energy_of_its_highest_frame": {"r²SCAN": {"eV": 9.59}, "PBEsol": {"eV": 8.13, "percent_over_r²SCAN": -15.1}, "RPBE": {"eV": 8.41, "percent_over_r²SCAN": -12.2}, "HSE06": {"eV": 9.59, "percent_over_r²SCAN": 0.0}, "with_other_settings": {"r²SCAN on four k-points": {"eV": 9.58, "percent_over_r²SCAN": 0.0}}, "the_methods_agree_on_its_sign": true}, "energy_stored_in_the_relaxed_damage": {"r²SCAN": {"eV": 5.43}, "PBEsol": {"eV": 4.62, "percent_over_r²SCAN": -15.1}, "RPBE": {"eV": 4.71, "percent_over_r²SCAN": -13.4}, "HSE06": {"eV": 5.48, "percent_over_r²SCAN": 0.8}, "with_other_settings": {"r²SCAN on four k-points": {"eV": 5.45, "percent_over_r²SCAN": 0.3}}, "the_methods_agree_on_its_sign": true}, "spin": "In r²SCAN, a start from parallel moments on the atoms around the damage finds no lower state with spin."}, "projectiles_from_r²SCAN's_threshold_for_any_damage": {"about": "The least energy with which each could hand a free atom of this element 10.4 eV, in one head-on collision. These aren't a real ion's thresholds: it loses energy on its way in and pushes on several atoms at once, but in a compound can hand on more by way of another element's atom.", "ions_eV": {"H": 74.9, "He": 23.1, "B": 12.7, "F": 10.7, "Ar": 10.8, "As": 13.4, "Xe": 18.4}, "electron_keV": 115.0}, "structures": {"about": "Lengths are in Å, positions are Cartesian, and atoms are counted from 0.", "primitive_cell": {"symbols": ["Al", "As"], "cell": [[0.0, 2.8381, 2.8381], [2.8381, 0.0, 2.8381], [2.8381, 2.8381, 0.0]], "positions": [[0.0, 0.0, 0.0], [1.4191, 1.4191, 1.4191]]}, "struck_atom_of_the_primitive_cell": 0, "supercell_in_primitive_vectors": [[-5, 2, 2], [-2, 5, -1], [2, 1, -5]], "struck_atom_of_the_supercell": {"number": 0, "starts_at": [14.191, -11.352, -2.838]}, "supercell_after_the_kick_of_10.9_eV": {"symbols": ["Al", "As", "Al", "As", "Al", "As", "Al", "As", "Al", "As", "Al", "As", "Al", "As", "Al", "As", "Al", "As", "Al", "As", "Al", "As", "Al", "As", "Al", "As", "Al", "As", "Al", "As", "Al", "As", "Al", "As", "Al", "As", "Al", "As", "Al", "As", "Al", "As", "Al", "As", "Al", "As", "Al", "As", "Al", "As", "Al", "As", "Al", "As", "Al", "As", "Al", "As", "Al", "As", "Al", "As", "Al", "As", "Al", "As", "Al", "As", "Al", "As", "Al", "As", "Al", "As", "Al", "As", "Al", "As", "Al", "As", "Al", "As", "Al", "As", "Al", "As", "Al", "As", "Al", "As", "Al", "As", "Al", "As", "Al", "As", "Al", "As", "Al", "As", "Al", "As", "Al", "As", "Al", "As", "Al", "As", "Al", "As", "Al", "As", "Al", "As", "Al", "As", "Al", "As", "Al", "As", "Al", "As", "Al", "As", "Al", "As", "Al", "As", "Al", "As", "Al", "As", "Al", "As", "Al", "As", "Al", "As", "Al", "As", "Al", "As", "Al", "As"], "cell": [[11.3525, -8.5144, -8.5144], [11.3525, -8.5144, 8.5144], [-11.3525, -8.5144, 8.5144]], "positions": [[11.41, -8.58, -0.05], [15.49, -10.09, -1.57], [14.11, -14.14, -0.08], [15.62, -12.77, 1.36], [14.18, -17.03, 2.83], [15.61, -15.61, 4.24], [17.02, -14.18, 2.81], [18.44, -12.77, 4.24], [14.18, -19.87, 5.67], [15.6, -18.45, 7.09], [8.52, -8.51, -5.72], [9.91, -7.07, -4.28], [8.46, -11.45, -2.94], [9.96, -9.95, -1.44], [11.41, -8.58, -3.1], [12.79, -7.12, -1.44], [8.52, -14.23, 0.0], [9.91, -12.8, 1.44], [11.41, -11.62, -0.07], [12.79, -9.96, 1.4], [8.49, -17.05, 2.86], [9.93, -15.62, 4.26], [11.35, -14.23, 2.83], [12.76, -12.78, 4.25], [14.29, -11.45, 2.89], [15.62, -9.92, 4.25], [8.48, -19.86, 5.68], [9.93, -18.45, 7.09], [11.35, -17.03, 5.68], [12.76, -15.61, 7.1], [14.19, -14.2, 5.68], [15.6, -12.77, 7.1], [8.49, -22.68, 8.49], [9.93, -21.29, 9.92], [5.66, -8.52, -2.85], [7.07, -7.08, -1.44], [2.83, -14.2, 0.0], [4.25, -12.78, 1.42], [5.65, -11.36, -0.01], [7.07, -9.96, 1.44], [8.4, -8.55, -0.03], [9.97, -7.13, 1.39], [2.76, -17.11, 2.89], [4.26, -15.67, 4.25], [5.66, -14.21, 2.85], [7.08, -12.79, 4.27], [8.5, -11.38, 2.85], [9.92, -9.96, 4.28], [11.38, -8.55, 2.96], [12.79, -7.08, 4.28], [5.63, -17.1, 5.76], [7.1, -15.62, 7.09], [8.52, -14.2, 5.68], [9.94, -12.78, 7.1], [11.37, -11.36, 5.7], [12.78, -9.94, 7.11], [5.63, -19.78, 8.44], [7.1, -18.46, 9.93], [8.52, -17.02, 8.52], [9.95, -15.61, 9.94], [-0.01, -11.35, 0.0], [1.41, -9.93, 1.42], [2.83, -8.51, 0.0], [4.24, -7.1, 1.42], [5.65, -5.68, 0.02], [7.09, -4.25, 1.4], [0.0, -14.2, 2.8], [1.41, -12.78, 4.25], [2.84, -11.35, 2.83], [4.25, -9.93, 4.26], [5.65, -8.5, 2.83], [7.09, -7.12, 4.26], [2.93, -14.14, 5.58], [4.26, -12.78, 7.11], [5.68, -11.35, 5.67], [7.09, -9.94, 7.1], [8.51, -8.51, 5.69], [9.93, -7.1, 7.1], [3.1, -17.1, 8.45], [4.28, -15.59, 9.96], [5.71, -14.2, 8.51], [7.11, -12.77, 9.94], [8.53, -11.35, 8.51], [9.94, -9.94, 9.93], [5.72, -17.03, 11.35], [7.11, -15.61, 12.78], [0.02, -5.66, 0.03], [1.43, -4.26, 1.45], [2.84, -2.84, 0.03], [4.26, -1.44, 1.45], [-2.83, -11.35, 2.83], [-1.41, -9.93, 4.25], [0.02, -8.49, 2.86], [1.43, -7.06, 4.26], [2.92, -5.6, 2.91], [4.15, -4.14, 4.37], [-2.85, -14.18, 5.66], [-1.43, -12.75, 7.07], [0.01, -11.33, 5.67], [1.43, -9.92, 7.09], [2.84, -8.48, 5.67], [4.26, -7.07, 7.08], [5.61, -5.6, 5.59], [7.07, -4.26, 7.08], [0.03, -14.08, 8.48], [1.44, -12.75, 9.95], [2.85, -11.33, 8.51], [4.27, -9.93, 9.93], [5.66, -8.49, 8.49], [7.09, -7.09, 9.92], [2.85, -14.18, 11.36], [4.27, -12.77, 12.78], [5.68, -11.36, 11.34], [7.1, -9.92, 12.76], [2.85, -17.04, 14.22], [4.27, -15.61, 15.62], [0.0, 0.01, 0.01], [1.43, 1.41, 1.42], [-2.81, -5.67, 2.85], [-1.36, -4.26, 4.25], [0.08, -2.76, 2.89], [1.57, -1.58, 4.38], [-5.68, -11.36, 5.68], [-4.27, -9.93, 7.09], [-2.83, -8.52, 5.68], [-1.41, -7.1, 7.09], [0.07, -5.63, 5.76], [1.57, -4.14, 6.94], [-2.84, -11.34, 8.52], [-1.43, -9.92, 9.93], [0.0, -8.5, 8.52], [1.43, -7.1, 9.92], [-2.92, -14.13, 11.42], [-1.41, -12.77, 12.77], [-0.01, -11.33, 11.35], [1.42, -9.93, 12.77], [-0.01, -14.19, 14.21], [1.42, -12.77, 15.61], [-5.67, -5.69, 5.67], [-4.25, -4.26, 7.11], [-5.7, -8.54, 8.54], [-4.27, -7.11, 9.94], [-5.74, -11.44, 11.43], [-4.29, -9.94, 12.77]]}}, "run_times": ["r²SCAN relaxation of the crystal's own cell in VASP (2 atoms): 82 s on 16 vCPUs (AMD EPYC).", "r²SCAN relaxation in VASP (144 atoms): 233 s on 32 vCPUs (Intel Xeon).", "a leg of a r²SCAN trajectory in VASP, 7 runs (144 atoms): 208 to 3,639 s each on 32 vCPUs (AMD EPYC, Intel Xeon).", "r²SCAN relaxation after a trajectory, in VASP, 2 runs (144 atoms): 215 to 938 s each on 32 vCPUs (AMD EPYC).", "single points in VASP (r²SCAN, PBEsol, RPBE), 3 runs (144 atoms): 107 to 139 s each on 32 vCPUs (AMD EPYC, Intel Xeon).", "single point in VASP (r²SCAN), 4 runs (144 atoms): 119 to 349 s each on 32 vCPUs (AMD EPYC).", "single points in VASP (r²SCAN, HSE06), 3 runs (144 atoms): 1,102 to 1,119 s each on 32 vCPUs (AMD EPYC).", "r²SCAN single point in VASP, with Bader's charges by critic2 (144 atoms): 220 s on 32 vCPUs (AMD EPYC)."]}